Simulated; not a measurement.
{"formula": "BaRhIrGa2", "space_group": "P4/nmm", "property": "electric field gradients and quadrupole couplings", "method": {"name": "r²SCAN", "program": "dft", "known_error": "These runs use's own PAW data, which differ from the ground state's."}, "notes": ["The gradients are for atoms at rest. Vzz is the tensor's principal value of largest size. A coupling is the size of eQVzz/h, for the isotope's tabulated quadrupole moment Q (Stone, IAEA, INDC(NDS)-0833, 2021). A site's number counts its element's sites in the structure's order.", "Spin–orbit coupling is left out, which can move the gradients at and beside Ir. In our tests it moved some heavy elements' by next to nothing, and Bi's in Bi₂Se₃ by over half."], "caution": "Some of these results are doubtful; see the notes after them.", "values": {"sites": {"Ba": {"Vzz_1e21_V_per_m2": -2.19, "asymmetry": 0.0, "isotope": "137Ba", "quadrupole_coupling_size_MHz": 12.5, "highest_NQR_line_MHz": 6.24}, "Rh": {"Vzz_1e21_V_per_m2": 8.06, "asymmetry": 0.0}, "Ir": {"Vzz_1e21_V_per_m2": -10.4, "asymmetry": 0.0, "Vzz_axis": "along c (towards a neighbouring Ga)", "isotope": "191Ir", "quadrupole_coupling_size_MHz": 204, "highest_NQR_line_MHz": 102}, "Ga1": {"Vzz_1e21_V_per_m2": 0.08, "asymmetry": 0.0, "isotope": "69Ga", "quadrupole_coupling_size_MHz": 0.312, "highest_NQR_line_MHz": 0.156}, "Ga2": {"Vzz_1e21_V_per_m2": -2.37, "asymmetry": 0.0, "isotope": "69Ga", "quadrupole_coupling_size_MHz": 9.8, "highest_NQR_line_MHz": 4.9}}}, "structure": {"origin_choice": 2, "cell": {"a": 4.429, "c": 10.251}, "sites": [["Ba", "2c", 0.25, 0.25, 0.2414], ["Rh", "2a", 0.75, 0.25, 0], ["Ir", "2c", 0.25, 0.25, 0.623], ["Ga", "2b", 0.75, 0.25, 0.5], ["Ga", "2c", 0.25, 0.25, 0.8829]], "relaxed_in": "r²SCAN", "starting_structure": "a calculated one from the Open Quantum Materials Database"}, "ground_state": {"method": "r²SCAN", "program": "dft", "energy_above_hull_meV_per_atom": 97, "magnetic_order": "none"}, "notes_on_the_results": {"notes": ["By Löwdin's projections in the DFT code, Ir's d orbitals hold 8.21 electrons, and dxy + dx²−y² − (dxz + dyz)/2 − dz² is −0.03, with z along the axis of Vzz. These counts move charge from anions to cations, so they compare only between sites with like neighbours, and to about 0.03 electron. A positive imbalance makes Vzz more positive, but uneven p orbitals, which aren't counted, often outweigh it.", "The gradient at Ir is less sure than the known error says.", "At Ba, Rh, Ga1 and Ga2, a coarser mesh of k-points may change the gradient by up to a quarter, or by 0.04 × 10²¹ V/m² where it is small."]}, "run_times": {"this_property": ["r²SCAN single point with electric field gradients (10 atoms, 1,960 k-points): 2.0 min on 4 vCPUs (Intel Xeon).", "r²SCAN single point with electric field gradients on a coarser k-mesh as a check (10 atoms, 968 k-points): 48 s on 4 vCPUs (Intel Xeon).", "r²SCAN single point (10 atoms, 432 k-points): 32 s on 4 vCPUs (Intel Xeon).", "Together these used 13 vCPU-minutes."]}}